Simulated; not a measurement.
{"property": "hyperfine couplings of a paramagnetic defect, as ESR and ENDOR would see them", "host": "β-Si₃N₄", "formula": "Si3N4", "defect": "Ag on a site of Si", "symbol": "Ag_Si", "charge": -2, "spin_S": "1/2", "method": "Every coupling is calculated by DFT, and not measured, in the plane-wave PAW program VASP 6.6.1 (a patched build), with the tensors as in Szász, Hornos, Marsman and Gali (Phys. Rev. B 88, 075202). Each is under its method's name: the screened hybrid HSE06; DD-PBE0, an unscreened hybrid with a share of 1/ε∞ = 0.248 of exact exchange (with ε∞ from r²SCAN in our DFT code); the meta-GGA r²SCAN; or the GGA PBEsol. With less exact exchange a trapped carrier tends to spread further. The cell has 168 sites, on r²SCAN's lattice from our DFT code, with the Γ point alone, a cutoff of 400 eV and the PAW files Ag_sv_GW, N and Si_GW. The starting structure and the spin came from an earlier search over sites, shapes and spins, in r²SCAN and HSE06 in our DFT code. HSE06 relaxed it at that spin, aiming at forces under 0.05 eV/Å. Each method was then made self-consistent at that one structure and spin, from HSE06's orbitals. The contact term includes VASP's perturbative term for the core's polarisation at Ag and N, which VASP finds with a GGA's potential in every method. It leaves out the frozen core's polarisation at Si. The calculation is scalar-relativistic, with no spin–orbit coupling, and so has no g shift and no orbital term. It has no vibrations either. Nuclear spins, moments and abundances are from EasySpin's table, after Stone (IAEA INDC(NDS)-0658 and 0650).", "lab_check": "For transition-metal guests' own nuclei, the method missed its check against 28 measured couplings: HSE06's median error in a coupling's size was 39%, with 8 within 30%. DD-PBE0's was 39%, r²SCAN's 51% and PBEsol's 48%. Even the 16 d³ and d⁵ ions of V to Fe, which have little orbital moment, were all too small in size in HSE06, by 30 to 57%. The 5 d⁷ and d⁸ ions of Co, Ni and Cu, whose orbital term is left out, were all too large, by 15 to 216%. For nuclei other than transition-metal guests' own, the method passed its check against 73 measured couplings of 45 centres: HSE06's median error in a coupling's size was 7%, with 65 within 30%. DD-PBE0's was 7%, r²SCAN's 10% and PBEsol's 19%. HSE06's median error in 16 measured quadrupole couplings' sizes was 8%, and 58 of 71 centres had the point group of their source's model. Signs weren't checked, and many of the measured values were read from abstracts or from others' tables. Another 8 measured centres have no finished calculation.", "known_error": "In tests in HSE06 on a few centres, the largest coupling of the atom with the most spin changed by up to 7% in a cell twice as large (5 centres, in SiC, AlN, Si₃N₄ and HfO₂), by up to 3% with a higher cutoff and finer grids (9 centres), and by under 1% when relaxed further (10). In the first two of those tests, weaker couplings changed by up to 11% and 6%. All of those were at the Γ point. For five more centres in smaller cells of InGaZnO₄, In₂O₃ and ZnO, three of them at a mean-value point, the higher cutoff and finer grids changed none by over 4%. In narrower gaps the spin reaches further, and the errors are larger: for Se⁺ in Si, in PBEsol, 512 sites on a mesh changed the nearest Si's coupling by about 20%, and a weaker one by over a factor of two. Each PAW file was tested on a few small radicals or free ions, against all-electron X2C in PySCF in the same functional, with the coupling's operator by our own code. Each isotope below has VASP's error in a for the worst test with s-like spin, and for the worst with pure p or d spin, whose a comes from polarisation alone, where there was such a test. Those errors are percentages of the all-electron HSE06 value, and a positive one lies on the side away from zero. With p or d spin, much of r²SCAN's and PBEsol's difference from HSE06 in a is this error in the core's treatment, so b and the atoms' spins compare the functionals more fairly. The field gradients weren't tested in that way. Quadrupole couplings of B, Zn, Ga, Ge and In may be somewhat off. Searching 47 defects again, with three times the random moves, found a state that was over 0.1 eV lower at 5 of their 154 stable charges (3%), all in oxides.", "definitions": "Couplings are for H = S·A·I, with the state's whole spin S, and include the sign of the isotope's magnetic moment. The isotropic part a is the contact term. The axial part b is half of the dipolar principal value of largest size, so an axial tensor has a + 2b along its axis and a − b across it. At g = 2, 28.0 MHz splits a line by 1 mT. Vzz is the electric field gradient's principal value of largest size, and η is |Vxx − Vyy|/|Vzz|. In the methods other than HSE06, b and Vzz are from the principal values whose axes lie nearest to HSE06's. An atom's spin is the net spin, in electrons, of all the space that is nearer to it than to any other atom, so a vacancy's is shared among its neighbours. The parts by angular momentum are those within its PAW sphere, which misses much of a diffuse orbital and can take in some of a neighbour's. Places are in Å from the defect's middle. They and the axes are in the Cartesian frame of the primitive cell below. A small v is a vacancy.", "notes": ["Spin lies in the d shell of Ag. Except in high-spin d⁵ and octahedral d³, the missing orbital term can change its couplings by up to a factor of three, or even their sign."], "structure_in_HSE06": {"in_words": "One Ag lies on a 4-fold site of Si, with 4 N at 2.04 to 2.09 Å.", "atoms_as_element_x_y_z_spin": ["Ag 0.00 0.00 0.00 0.42", "N -0.32 -2.01 0.00 0.30", "N -1.94 0.66 0.00 0.10", "N 0.98 0.45 1.78 0.04", "N 0.98 0.45 -1.79 0.04"]}, "spin_on_all_atoms_by_element": {"HSE06": {"Ag": 0.42, "N": 0.55, "Si": 0.03}, "DD-PBE0": {"Ag": 0.42, "N": 0.54, "Si": 0.03}, "r²SCAN": {"Ag": 0.39, "N": 0.57, "Si": 0.03}, "PBEsol": {"Ag": 0.37, "N": 0.58, "Si": 0.05}}, "isotopes": {"¹⁰⁷Ag": {"I": "1/2", "γ/2π_MHz/T": -1.731, "natural_abundance_percent": 51.839, "tests_on_radicals": {"with pure d spin": {"all_electron_a_in_HSE06_MHz": 108, "VASP's_error_percent": {"HSE06": 2}}, "with s-like spin": {"all_electron_a_in_HSE06_MHz": -1759, "VASP's_error_percent": {"HSE06": 1, "r²SCAN": 1, "PBEsol": 0}}, "VASP's_error_in_b_in_HSE06_percent": 1}}, "¹⁴N": {"I": "1", "γ/2π_MHz/T": 3.078, "Q_barn": 0.02044, "natural_abundance_percent": 99.632, "tests_on_radicals": {"with s-like spin": {"all_electron_a_in_HSE06_MHz": 127, "VASP's_error_percent": {"HSE06": 2, "r²SCAN": 13, "PBEsol": 5}}, "with pure p spin": {"all_electron_a_in_HSE06_MHz": 26.2, "VASP's_error_percent": {"HSE06": 6, "r²SCAN": 67, "PBEsol": 22}}, "VASP's_error_in_b_in_HSE06_percent": 3}}, "²⁹Si": {"I": "1/2", "γ/2π_MHz/T": -8.465, "natural_abundance_percent": 4.6832, "tests_on_radicals": {"with s-like spin": {"all_electron_a_in_HSE06_MHz": -416, "VASP's_error_percent": {"HSE06": 1, "r²SCAN": -5, "PBEsol": 2}}, "with pure p spin": {"all_electron_a_in_HSE06_MHz": -145, "VASP's_error_percent": {"HSE06": 3, "r²SCAN": -15, "PBEsol": 8}}, "VASP's_error_in_b_in_HSE06_percent": -1}}}, "about_the_shells": "No symmetry was imposed on the runs. The approximate point group has those of the crystal's operations that keep the nearby atoms within 0.07 Å (0.2 Å in a flexible network, if its bonds match), and the main spins and their couplings within 15%, in HSE06 or on a mesh if one was run. Spins and tensors are averaged over it, since the supercell and its k-point often have less symmetry than the defect. Where they split like nuclei by more than that, the group found is too low. A shell is the nuclei of one element that lie about as far from the defect's middle and whose principal values match within about 5% of the largest, by symmetry or by chance. Its values are their mean, and its place, neighbours and axis are those of one of them. Only the defect's own atoms, those with the most spin and the most strongly coupled are given, and none that lies nearly as close to the defect's image in the next cell. The values are for one frozen structure, whose spin can be gathered on fewer atoms than ESR finds. A real centre that hops or tunnels between like distortions shows their average, and one on another of the host's sites may differ.", "approximate_point_group": "Cs", "shells": [{"nucleus": "¹⁰⁷Ag", "count": 1, "role": "the defect's own and the one with the most spin in HSE06", "place_Å": "0.00 0.00 0.00", "neighbours": "4 N at 2.04 to 2.09 Å", "spin_on_each_atom": {"HSE06": 0.422, "DD-PBE0": 0.423, "r²SCAN": 0.391, "PBEsol": 0.366}, "spin_in_its_sphere_in_HSE06": {"s": -0.003, "p": 0.012, "d": 0.379, "f": 0.001}, "isotropic_a_MHz": {"HSE06": 68.7, "DD-PBE0": 69.7, "r²SCAN": 56.9, "PBEsol": 31.2}, "core's_part_of_a_in_HSE06_MHz": 15.3, "axial_b_MHz": {"HSE06": -32.3, "DD-PBE0": -32.3, "r²SCAN": -29.0, "PBEsol": -27.3}, "principal_values_in_HSE06_MHz": [119, 83.3, 4.14], "axis_of_b_in_HSE06": "0.09 1.00 0.00"}, {"nucleus": "¹⁴N", "count": 1, "place_Å": "-0.32 -2.01 0.00", "from_the_nearest_atom_with_the_most_spin_Å": 2.04, "neighbours": "2 Si at 1.66 to 1.67 Å and 1 Ag at 2.04 Å", "spin_on_each_atom": {"HSE06": 0.298, "DD-PBE0": 0.298, "r²SCAN": 0.291, "PBEsol": 0.269}, "spin_in_its_sphere_in_HSE06": {"s": 0.019, "p": 0.205}, "isotropic_a_MHz": {"HSE06": 45.5, "DD-PBE0": 45.4, "r²SCAN": 47.7, "PBEsol": 34.4}, "core's_part_of_a_in_HSE06_MHz": -14.7, "axial_b_MHz": {"HSE06": 15.2, "DD-PBE0": 15.2, "r²SCAN": 14.9, "PBEsol": 13.3}, "principal_values_in_HSE06_MHz": [75.8, 30.7, 30.0], "axis_of_b_in_HSE06": "0.12 0.99 0.00", "quadrupole_coupling_eQVzz/h_MHz": {"HSE06": -3.02, "DD-PBE0": -3.02, "r²SCAN": -2.93, "PBEsol": -2.75}, "η_in_HSE06": 0.71}, {"nucleus": "¹⁴N", "count": 1, "place_Å": "-1.94 0.66 0.00", "from_the_nearest_atom_with_the_most_spin_Å": 2.05, "neighbours": "2 Si at 1.65 Å and 1 Ag at 2.05 Å", "spin_on_each_atom": {"HSE06": 0.096, "DD-PBE0": 0.096, "r²SCAN": 0.1, "PBEsol": 0.105}, "spin_in_its_sphere_in_HSE06": {"s": 0.008, "p": 0.063}, "isotropic_a_MHz": {"HSE06": 19.9, "DD-PBE0": 19.8, "r²SCAN": 20.1, "PBEsol": 16.6}, "core's_part_of_a_in_HSE06_MHz": -4.4, "axial_b_MHz": {"HSE06": 4.83, "DD-PBE0": 4.82, "r²SCAN": 4.98, "PBEsol": 4.95}, "principal_values_in_HSE06_MHz": [29.5, 15.2, 14.8], "axis_of_b_in_HSE06": "-0.57 0.82 0.00", "quadrupole_coupling_eQVzz/h_MHz": {"HSE06": -1.93, "DD-PBE0": -1.93, "r²SCAN": -1.86, "PBEsol": -1.86}, "η_in_HSE06": 0.0}, {"nucleus": "²⁹Si", "count": 1, "place_Å": "-1.91 -2.48 0.00", "from_the_nearest_atom_with_the_most_spin_Å": 3.13, "neighbours": "4 N at 1.66 to 1.75 Å", "spin_on_each_atom": {"HSE06": 0.003, "DD-PBE0": 0.003, "r²SCAN": 0.003, "PBEsol": 0.005}, "spin_in_its_sphere_in_HSE06": {"s": -0.001, "p": -0.001, "d": 0.004}, "isotropic_a_MHz": {"HSE06": 13.2, "DD-PBE0": 13.1, "r²SCAN": 13.8, "PBEsol": 9.55}, "axial_b_MHz": {"HSE06": -1.35, "DD-PBE0": -1.36, "r²SCAN": -1.33, "PBEsol": -1.35}, "principal_values_in_HSE06_MHz": [14.8, 14.2, 10.4], "axis_of_b_in_HSE06": "0.95 -0.32 0.00"}, {"nucleus": "¹⁴N", "count": 1, "place_Å": "-1.78 -4.22 -0.01", "from_the_nearest_atom_with_the_most_spin_Å": 4.58, "neighbours": "3 Si at 1.72 to 1.75 Å", "spin_on_each_atom": {"HSE06": 0.028, "DD-PBE0": 0.028, "r²SCAN": 0.033, "PBEsol": 0.034}, "spin_in_its_sphere_in_HSE06": {"s": 0.002, "p": 0.019}, "isotropic_a_MHz": {"HSE06": 5.73, "DD-PBE0": 5.72, "r²SCAN": 6.67, "PBEsol": 5.26}, "core's_part_of_a_in_HSE06_MHz": -1.43, "axial_b_MHz": {"HSE06": 1.58, "DD-PBE0": 1.57, "r²SCAN": 1.84, "PBEsol": 1.79}, "principal_values_in_HSE06_MHz": [8.9, 4.19, 4.1], "axis_of_b_in_HSE06": "0.78 0.63 0.00", "quadrupole_coupling_eQVzz/h_MHz": {"HSE06": -2.24, "DD-PBE0": -2.25, "r²SCAN": -2.14, "PBEsol": -2.04}, "η_in_HSE06": 0.18}, {"nucleus": "²⁹Si", "count": 1, "place_Å": "1.12 -2.84 0.00", "from_the_nearest_atom_with_the_most_spin_Å": 3.06, "neighbours": "4 N at 1.67 to 1.74 Å", "spin_on_each_atom": {"HSE06": 0.01, "DD-PBE0": 0.01, "r²SCAN": 0.009, "PBEsol": 0.011}, "spin_in_its_sphere_in_HSE06": {"s": -0.001, "p": 0.001, "d": 0.006}, "isotropic_a_MHz": {"HSE06": 6.41, "DD-PBE0": 6.32, "r²SCAN": 7.42, "PBEsol": 2.27}, "axial_b_MHz": {"HSE06": -1.98, "DD-PBE0": -1.98, "r²SCAN": -1.98, "PBEsol": -1.93}, "principal_values_in_HSE06_MHz": [8.6, 8.18, 2.46], "axis_of_b_in_HSE06": "0.97 0.23 0.00"}, {"nucleus": "¹⁴N", "count": 2, "place_Å": "0.98 0.45 -1.79", "from_the_nearest_atom_with_the_most_spin_Å": 2.09, "neighbours": "2 Si at 1.63 to 1.64 Å and 1 Ag at 2.09 Å", "spin_on_each_atom": {"HSE06": 0.042, "DD-PBE0": 0.042, "r²SCAN": 0.05, "PBEsol": 0.055}, "spin_in_its_sphere_in_HSE06": {"s": 0.002, "p": 0.029}, "isotropic_a_MHz": {"HSE06": 3.54, "DD-PBE0": 3.51, "r²SCAN": 4.68, "PBEsol": 2.71}, "core's_part_of_a_in_HSE06_MHz": -2.15, "axial_b_MHz": {"HSE06": 2.34, "DD-PBE0": 2.32, "r²SCAN": 2.7, "PBEsol": 2.75}, "principal_values_in_HSE06_MHz": [8.22, 1.41, 0.98], "axis_of_b_in_HSE06": "-0.07 0.88 -0.47", "quadrupole_coupling_eQVzz/h_MHz": {"HSE06": -0.9, "DD-PBE0": -0.91, "r²SCAN": -0.8, "PBEsol": -0.75}, "η_in_HSE06": 0.79}, {"nucleus": "²⁹Si", "count": 2, "place_Å": "-2.55 1.10 -1.47", "from_the_nearest_atom_with_the_most_spin_Å": 3.14, "neighbours": "4 N at 1.65 to 1.76 Å", "spin_on_each_atom": {"HSE06": 0.005, "DD-PBE0": 0.005, "r²SCAN": 0.005, "PBEsol": 0.007}, "spin_in_its_sphere_in_HSE06": {"p": 0.001, "d": 0.003}, "isotropic_a_MHz": {"HSE06": 2.91, "DD-PBE0": 2.88, "r²SCAN": 3.12, "PBEsol": 1.81}, "axial_b_MHz": {"HSE06": -0.78, "DD-PBE0": -0.79, "r²SCAN": -0.84, "PBEsol": -0.9}, "principal_values_in_HSE06_MHz": [4.01, 3.37, 1.34], "axis_of_b_in_HSE06": "-0.12 0.26 0.96"}], "agreement_between_methods": {"about": "Each is against HSE06. The overlap is 1 − Σ|s − s′|/Σ(|s| + |s′|) over all atoms, and is 1 where their spins are the same. The counts and the mean are over the shells above that have a principal value of 5 MHz or more in HSE06, and the mean is of the changes' sizes, in the principal value whose axis lies nearest to that of HSE06's largest. DD-PBE0 has nearly HSE06's share of exact exchange in this host, so their agreement is little test.", "DD-PBE0": {"overlap_of_the_atoms'_spins": 1.0, "shells_with_the_same_sign_of_a": "7 of 7", "same_strongest_shell": true, "mean_change_in_the_largest_principal_value_percent": 1}, "r²SCAN": {"overlap_of_the_atoms'_spins": 0.96, "shells_with_the_same_sign_of_a": "7 of 7", "same_strongest_shell": true, "mean_change_in_the_largest_principal_value_percent": 11}, "PBEsol": {"overlap_of_the_atoms'_spins": 0.92, "shells_with_the_same_sign_of_a": "7 of 7", "same_strongest_shell": true, "mean_change_in_the_largest_principal_value_percent": 19}}, "host_crystal": {"space_group": "P6_3/m", "primitive_cell_Å": ["0.0000 0.0000 -2.9061", "3.8027 -6.5865 0.0000", "-7.6055 0.0000 0.0000"], "supercell_matrix": [[0, 2, 1], [0, 1, -1], [-4, -1, 0]], "nearest_image_Å": 13.2}, "run_times": ["a rough start in PBEsol or PBEsol+U, an HSE06 relaxation, and the couplings in HSE06 and then in the three other methods, in VASP (168 atoms): 5,906 s on 16 vCPUs (AMD EPYC)."]}